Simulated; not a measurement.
{"material": "Nb in Ru", "family": "solutes and basal stacking faults in ruthenium and titanium", "design": {"metal": "Ru", "solute": "Nb"}, "subject": "A solute's effect on the basal stacking fault I₂ of an hcp metal", "method": "The DFT code: r²SCAN with PAW at 420 eV and Gaussian smearing of 0.2 eV, extrapolated to none. Periodic stacks of six basal layers of four atoms, with and without the intrinsic fault I₂, have their atoms relaxed in a fixed cell, on a mesh of 17×17×6 k-points in Ru and 15×15×6 in Ti. A solute's volume comes from the stress in a crystal of 96 atoms, which the learned potential PET-OMat (for Ru) or PET-MAD (for Ti) relaxes first. V, Cr, Mn, Fe and Co are given a starting spin. If that potential finds that a rattle lowers any stack with the solute, all four start from its rattled minima, on a coarser mesh.", "check_against_measurements": {"summary": "No measured slope was found for any hcp metal, so the checks are on others. Five solutes' slopes in Cu and Ag were off by 60% of their size, and the ratio between two pure fcc metals' faults by about 30%. A sixth slope, of Mg in Al (Kritzinger 1967), whose measured change is within its own error, was missed by 36 mJ/m² for each at.%. The one hcp metal with a measured fault, Co, came out with the wrong sign (−75 mJ/m², against 27, Korner 1983), and so isn't offered.", "properties": {"slope of the stacking-fault energy": {"bar": "unchecked", "least_change_taken_as_resolved": "20 mJ/m² per at.%"}}}, "limits": "All is at 0 K. The solute takes the place of a metal atom and lies at random, so it doesn't gather at the fault, and whether it would dissolve or precipitate isn't tested. Each solute has six images of itself two bond lengths away in its layer, with their spins parallel, and the slope is that between 0 and 4.2 at.%. A solute with spin starts from one state in each cell, and no lower one is sought.", "values": [{"property": "volume that one dissolved atom adds", "value": 4.008, "unit": "Å³"}, {"property": "stacking-fault energy of the pure metal", "value": 702.062, "unit": "mJ/m²"}, {"property": "slope of the stacking-fault energy", "value": -14.332, "unit": "mJ/m² per at.%"}], "report": "Ru is hcp here, with a = 2.704 Å, c = 4.262 Å and a bulk modulus of 339 GPa.\nIn the grain, Nb (in place of one Ru, 12 neighbours at 2.67–2.74 Å and the next at 3.77) changes the volume by +4.01 Å³, or +30% of one Ru atom's. The learned potential PET-OMat relaxed that cell, and r²SCAN relaxed it further.\nAt 0 K, the intrinsic stacking fault of pure Ru costs 702.1 mJ/m². With Nb as a quarter of the first, second or third layer from the fault, it costs 528.8, 682.5 or 715.7. Their mean, 642.3, stands for a random solution of 4.2 at.%, at that solution's own volume, so each at.% changes the fault's energy by -14.33 mJ/m².", "cells": [{"cell": "clean grain", "k_mesh": [5, 5, 5], "energy_eV": -565507.420461315, "stress_GPa": [[-0.1759, 0.0, -0.0], [0.0, -0.1759, -0.0], [-0.0, -0.0, -0.1115]], "total_site_moment_bohr_magnetons": 0.0, "start_made_by": "the ideal lattice", "start_angstrom": {"symbols": ["Ru", "Ru", "Ru", "Ru", "Ru", "Ru", "Ru", "Ru", "Ru", "Ru", "Ru", "Ru", "Ru", "Ru", "Ru", "Ru", "Ru", "Ru", "Ru", "Ru", "Ru", "Ru", "Ru", "Ru", "Ru", "Ru", "Ru", "Ru", "Ru", "Ru", "Ru", "Ru", "Ru", "Ru", "Ru", "Ru", "Ru", "Ru", "Ru", "Ru", "Ru", "Ru", "Ru", "Ru", "Ru", "Ru", "Ru", "Ru", "Ru", "Ru", "Ru", "Ru", "Ru", "Ru", "Ru", "Ru", "Ru", "Ru", "Ru", "Ru", "Ru", "Ru", "Ru", "Ru", "Ru", "Ru", "Ru", "Ru", "Ru", "Ru", "Ru", "Ru", "Ru", "Ru", "Ru", "Ru", "Ru", "Ru", "Ru", "Ru", "Ru", "Ru", "Ru", "Ru", "Ru", "Ru", "Ru", "Ru", "Ru", "Ru", "Ru", "Ru", "Ru", "Ru", "Ru", "Ru"], "cell": [[10.8148, 0.0, 0.0], [-5.4074, 9.365892, 0.0], [0.0, 0.0, 12.7848]], "positions": [[0.0, 0.0, 0.0], [0.0, 1.560982, 2.1308], [0.0, 0.0, 4.2616], [0.0, 1.560982, 6.3924], [0.0, 0.0, 8.5232], [0.0, 1.560982, 10.654], [-1.35185, 2.341473, 0.0], [-1.35185, 3.902455, 2.1308], [-1.35185, 2.341473, 4.2616], [-1.35185, 3.902455, 6.3924], [-1.35185, 2.341473, 8.5232], [-1.35185, 3.902455, 10.654], [-2.7037, 4.682946, 0.0], [-2.7037, 6.243928, 2.1308], [-2.7037, 4.682946, 4.2616], [-2.7037, 6.243928, 6.3924], [-2.7037, 4.682946, 8.5232], [-2.7037, 6.243928, 10.654], [-4.05555, 7.024419, 0.0], [-4.05555, 8.585401, 2.1308], [-4.05555, 7.024419, 4.2616], [-4.05555, 8.585401, 6.3924], [-4.05555, 7.024419, 8.5232], [-4.05555, 8.585401, 10.654], [2.7037, 0.0, 0.0], [2.7037, 1.560982, 2.1308], [2.7037, 0.0, 4.2616], [2.7037, 1.560982, 6.3924], [2.7037, 0.0, 8.5232], [2.7037, 1.560982, 10.654], [1.35185, 2.341473, 0.0], [1.35185, 3.902455, 2.1308], [1.35185, 2.341473, 4.2616], [1.35185, 3.902455, 6.3924], [1.35185, 2.341473, 8.5232], [1.35185, 3.902455, 10.654], [0.0, 4.682946, 0.0], [0.0, 6.243928, 2.1308], [0.0, 4.682946, 4.2616], [0.0, 6.243928, 6.3924], [0.0, 4.682946, 8.5232], [0.0, 6.243928, 10.654], [-1.35185, 7.024419, 0.0], [-1.35185, 8.585401, 2.1308], [-1.35185, 7.024419, 4.2616], [-1.35185, 8.585401, 6.3924], [-1.35185, 7.024419, 8.5232], [-1.35185, 8.585401, 10.654], [5.4074, 0.0, 0.0], [5.4074, 1.560982, 2.1308], [5.4074, 0.0, 4.2616], [5.4074, 1.560982, 6.3924], [5.4074, 0.0, 8.5232], [5.4074, 1.560982, 10.654], [4.05555, 2.341473, 0.0], [4.05555, 3.902455, 2.1308], [4.05555, 2.341473, 4.2616], [4.05555, 3.902455, 6.3924], [4.05555, 2.341473, 8.5232], [4.05555, 3.902455, 10.654], [2.7037, 4.682946, 0.0], [2.7037, 6.243928, 2.1308], [2.7037, 4.682946, 4.2616], [2.7037, 6.243928, 6.3924], [2.7037, 4.682946, 8.5232], [2.7037, 6.243928, 10.654], [1.35185, 7.024419, 0.0], [1.35185, 8.585401, 2.1308], [1.35185, 7.024419, 4.2616], [1.35185, 8.585401, 6.3924], [1.35185, 7.024419, 8.5232], [1.35185, 8.585401, 10.654], [8.1111, 0.0, 0.0], [8.1111, 1.560982, 2.1308], [8.1111, 0.0, 4.2616], [8.1111, 1.560982, 6.3924], [8.1111, 0.0, 8.5232], [8.1111, 1.560982, 10.654], [6.75925, 2.341473, 0.0], [6.75925, 3.902455, 2.1308], [6.75925, 2.341473, 4.2616], [6.75925, 3.902455, 6.3924], [6.75925, 2.341473, 8.5232], [6.75925, 3.902455, 10.654], [5.4074, 4.682946, 0.0], [5.4074, 6.243928, 2.1308], [5.4074, 4.682946, 4.2616], [5.4074, 6.243928, 6.3924], [5.4074, 4.682946, 8.5232], [5.4074, 6.243928, 10.654], [4.05555, 7.024419, 0.0], [4.05555, 8.585401, 2.1308], [4.05555, 7.024419, 4.2616], [4.05555, 8.585401, 6.3924], [4.05555, 7.024419, 8.5232], [4.05555, 8.585401, 10.654]]}, "relaxed_by_dft_angstrom": {"symbols": ["Ru", "Ru", "Ru", "Ru", "Ru", "Ru", "Ru", "Ru", "Ru", "Ru", "Ru", "Ru", "Ru", "Ru", "Ru", "Ru", "Ru", "Ru", "Ru", "Ru", "Ru", "Ru", "Ru", "Ru", "Ru", "Ru", "Ru", "Ru", "Ru", "Ru", "Ru", "Ru", "Ru", "Ru", "Ru", "Ru", "Ru", "Ru", "Ru", "Ru", "Ru", "Ru", "Ru", "Ru", "Ru", "Ru", "Ru", "Ru", "Ru", "Ru", "Ru", "Ru", "Ru", "Ru", "Ru", "Ru", "Ru", "Ru", "Ru", "Ru", "Ru", "Ru", "Ru", "Ru", "Ru", "Ru", "Ru", "Ru", "Ru", "Ru", "Ru", "Ru", "Ru", "Ru", "Ru", "Ru", "Ru", "Ru", "Ru", "Ru", "Ru", "Ru", "Ru", "Ru", "Ru", "Ru", "Ru", "Ru", "Ru", "Ru", "Ru", "Ru", "Ru", "Ru", "Ru", "Ru"], "cell": [[10.8148, 0.0, 0.0], [-5.4074, 9.365892, 0.0], [0.0, 0.0, 12.7848]], "positions": [[-0.0, -0.0, -0.0], [0.0, 1.560982, 2.1308], [-0.0, -0.0, 4.2616], [0.0, 1.560982, 6.3924], [-0.0, -0.0, 8.5232], [0.0, 1.560982, 10.654], [-1.35185, 2.341473, -0.0], [-1.35185, 3.902455, 2.1308], [-1.35185, 2.341473, 4.2616], [-1.35185, 3.902455, 6.3924], [-1.35185, 2.341473, 8.5232], [-1.35185, 3.902455, 10.654], [-2.7037, 4.682946, -0.0], [-2.7037, 6.243928, 2.1308], [-2.7037, 4.682946, 4.2616], [-2.7037, 6.243928, 6.3924], [-2.7037, 4.682946, 8.5232], [-2.7037, 6.243928, 10.654], [-4.05555, 7.024419, -0.0], [-4.05555, 8.585401, 2.1308], [-4.05555, 7.024419, 4.2616], [-4.05555, 8.585401, 6.3924], [-4.05555, 7.024419, 8.5232], [-4.05555, 8.585401, 10.654], [2.7037, -0.0, -0.0], [2.7037, 1.560982, 2.1308], [2.7037, -0.0, 4.2616], [2.7037, 1.560982, 6.3924], [2.7037, -0.0, 8.5232], [2.7037, 1.560982, 10.654], [1.35185, 2.341473, -0.0], [1.35185, 3.902455, 2.1308], [1.35185, 2.341473, 4.2616], [1.35185, 3.902455, 6.3924], [1.35185, 2.341473, 8.5232], [1.35185, 3.902455, 10.654], [-0.0, 4.682946, -0.0], [0.0, 6.243928, 2.1308], [-0.0, 4.682946, 4.2616], [0.0, 6.243928, 6.3924], [-0.0, 4.682946, 8.5232], [0.0, 6.243928, 10.654], [-1.35185, 7.024419, -0.0], [-1.35185, 8.585401, 2.1308], [-1.35185, 7.024419, 4.2616], [-1.35185, 8.585401, 6.3924], [-1.35185, 7.024419, 8.5232], [-1.35185, 8.585401, 10.654], [5.4074, -0.0, -0.0], [5.4074, 1.560982, 2.1308], [5.4074, -0.0, 4.2616], [5.4074, 1.560982, 6.3924], [5.4074, -0.0, 8.5232], [5.4074, 1.560982, 10.654], [4.05555, 2.341473, -0.0], [4.05555, 3.902455, 2.1308], [4.05555, 2.341473, 4.2616], [4.05555, 3.902455, 6.3924], [4.05555, 2.341473, 8.5232], [4.05555, 3.902455, 10.654], [2.7037, 4.682946, -0.0], [2.7037, 6.243928, 2.1308], [2.7037, 4.682946, 4.2616], [2.7037, 6.243928, 6.3924], [2.7037, 4.682946, 8.5232], [2.7037, 6.243928, 10.654], [1.35185, 7.024419, -0.0], [1.35185, 8.585401, 2.1308], [1.35185, 7.024419, 4.2616], [1.35185, 8.585401, 6.3924], [1.35185, 7.024419, 8.5232], [1.35185, 8.585401, 10.654], [8.1111, -0.0, -0.0], [8.1111, 1.560982, 2.1308], [8.1111, -0.0, 4.2616], [8.1111, 1.560982, 6.3924], [8.1111, -0.0, 8.5232], [8.1111, 1.560982, 10.654], [6.75925, 2.341473, -0.0], [6.75925, 3.902455, 2.1308], [6.75925, 2.341473, 4.2616], [6.75925, 3.902455, 6.3924], [6.75925, 2.341473, 8.5232], [6.75925, 3.902455, 10.654], [5.4074, 4.682946, -0.0], [5.4074, 6.243928, 2.1308], [5.4074, 4.682946, 4.2616], [5.4074, 6.243928, 6.3924], [5.4074, 4.682946, 8.5232], [5.4074, 6.243928, 10.654], [4.05555, 7.024419, -0.0], [4.05555, 8.585401, 2.1308], [4.05555, 7.024419, 4.2616], [4.05555, 8.585401, 6.3924], [4.05555, 7.024419, 8.5232], [4.05555, 8.585401, 10.654]]}}, {"cell": "grain with one Nb", "site": "in place of one Ru, 12 neighbours at 2.67–2.74 Å and the next at 3.77", "energy_from_the_grain_eV": 0.0, "k_mesh": [5, 5, 5], "energy_eV": -564180.9791850399, "stress_GPa": [[-1.1587, -0.0, -0.0], [-0.0, -1.1587, -0.0], [-0.0, -0.0, -1.293]], "total_site_moment_bohr_magnetons": 0.0, "start_made_by": "relaxation in the learned potential PET-OMat", "start_angstrom": {"symbols": ["Nb", "Ru", "Ru", "Ru", "Ru", "Ru", "Ru", "Ru", "Ru", "Ru", "Ru", "Ru", "Ru", "Ru", "Ru", "Ru", "Ru", "Ru", "Ru", "Ru", "Ru", "Ru", "Ru", "Ru", "Ru", "Ru", "Ru", "Ru", "Ru", "Ru", "Ru", "Ru", "Ru", "Ru", "Ru", "Ru", "Ru", "Ru", "Ru", "Ru", "Ru", "Ru", "Ru", "Ru", "Ru", "Ru", "Ru", "Ru", "Ru", "Ru", "Ru", "Ru", "Ru", "Ru", "Ru", "Ru", "Ru", "Ru", "Ru", "Ru", "Ru", "Ru", "Ru", "Ru", "Ru", "Ru", "Ru", "Ru", "Ru", "Ru", "Ru", "Ru", "Ru", "Ru", "Ru", "Ru", "Ru", "Ru", "Ru", "Ru", "Ru", "Ru", "Ru", "Ru", "Ru", "Ru", "Ru", "Ru", "Ru", "Ru", "Ru", "Ru", "Ru", "Ru", "Ru", "Ru"], "cell": [[10.8148, 0.0, 0.0], [-5.4074, 9.365892, 0.0], [0.0, 0.0, 12.7848]], "positions": [[0.000944, 0.003896, 0.004883], [0.000944, 1.589345, 2.163719], [0.000944, 0.003896, 4.255956], [0.000944, 1.560783, 6.397283], [0.000944, 0.003896, 8.53861], [0.000944, 1.589345, 10.630847], [-1.375674, 2.371509, 0.004883], [-1.351704, 3.90808, 2.143378], [-1.358038, 2.347428, 4.27846], [-1.351321, 3.909579, 6.397283], [-1.358038, 2.347428, 8.516106], [-1.351704, 3.90808, 10.651188], [-2.698489, 4.689306, 0.004883], [-2.701658, 6.246269, 2.143378], [-2.703496, 4.686415, 4.267752], [-2.700168, 6.245851, 6.397283], [-2.703496, 4.686415, 8.526815], [-2.701658, 6.246269, 10.651188], [-4.044353, 6.993795, 0.004883], [-4.033417, 8.577064, 2.163719], [-4.056389, 7.021109, 4.27846], [-4.058152, 8.591345, 6.397283], [-4.056389, 7.021109, 8.516106], [-4.033417, 8.577064, 10.630847], [2.739666, 0.012277, 0.004883], [2.701243, 1.562914, 2.135781], [2.709993, 0.009043, 4.27846], [2.705665, 1.565468, 6.397283], [2.709993, 0.009043, 8.516106], [2.701243, 1.562914, 10.658786], [1.377563, 2.371509, 0.004883], [1.353592, 3.90808, 2.143378], [1.359926, 2.347428, 4.27846], [1.353209, 3.909579, 6.397283], [1.359926, 2.347428, 8.516106], [1.353592, 3.90808, 10.651188], [0.000944, 4.682376, 0.004883], [0.000944, 6.247824, 2.134567], [0.000944, 4.688467, 4.268443], [0.000944, 6.247824, 6.397283], [0.000944, 4.688467, 8.526124], [0.000944, 6.247824, 10.659999], [-1.354774, 7.030549, 0.004883], [-1.34901, 8.589124, 2.143378], [-1.349498, 7.027503, 4.268443], [-1.347903, 8.588043, 6.397283], [-1.349498, 7.027503, 8.526124], [-1.34901, 8.589124, 10.651188], [5.408344, -0.001031, 0.004883], [5.408344, 1.564446, 2.135902], [5.408344, 0.004751, 4.267752], [5.408344, 1.566498, 6.397283], [5.408344, 0.004751, 8.526815], [5.408344, 1.564446, 10.658664], [4.055695, 2.344908, 0.004883], [4.056119, 3.906568, 2.135902], [4.056205, 2.345203, 4.265374], [4.057897, 3.905542, 6.397283], [4.056205, 2.345203, 8.529192], [4.056119, 3.906568, 10.658664], [2.700377, 4.689306, 0.004883], [2.703546, 6.246269, 2.143378], [2.705384, 4.686415, 4.267752], [2.702056, 6.245851, 6.397283], [2.705384, 4.686415, 8.526815], [2.703546, 6.246269, 10.651188], [1.356662, 7.030549, 0.004883], [1.350898, 8.589124, 2.143378], [1.351387, 7.027503, 4.268443], [1.349791, 8.588043, 6.397283], [1.351387, 7.027503, 8.526124], [1.350898, 8.589124, 10.651188], [8.077022, 0.012277, 0.004883], [8.115446, 1.562914, 2.135781], [8.106695, 0.009043, 4.27846], [8.111023, 1.565468, 6.397283], [8.106695, 0.009043, 8.516106], [8.115446, 1.562914, 10.658786], [6.760993, 2.344908, 0.004883], [6.760569, 3.906568, 2.135902], [6.760483, 2.345203, 4.265374], [6.758792, 3.905542, 6.397283], [6.760483, 2.345203, 8.529192], [6.760569, 3.906568, 10.658664], [5.408344, 4.687765, 0.004883], [5.408344, 6.251752, 2.135781], [5.408344, 4.687176, 4.265374], [5.408344, 6.246645, 6.397283], [5.408344, 4.687176, 8.529192], [5.408344, 6.251752, 10.658786], [4.046241, 6.993795, 0.004883], [4.035305, 8.577064, 2.163719], [4.058277, 7.021109, 4.27846], [4.060041, 8.591345, 6.397283], [4.058277, 7.021109, 8.516106], [4.035305, 8.577064, 10.630847]]}, "relaxed_by_dft_angstrom": {"symbols": ["Nb", "Ru", "Ru", "Ru", "Ru", "Ru", "Ru", "Ru", "Ru", "Ru", "Ru", "Ru", "Ru", "Ru", "Ru", "Ru", "Ru", "Ru", "Ru", "Ru", "Ru", "Ru", "Ru", "Ru", "Ru", "Ru", "Ru", "Ru", "Ru", "Ru", "Ru", "Ru", "Ru", "Ru", "Ru", "Ru", "Ru", "Ru", "Ru", "Ru", "Ru", "Ru", "Ru", "Ru", "Ru", "Ru", "Ru", "Ru", "Ru", "Ru", "Ru", "Ru", "Ru", "Ru", "Ru", "Ru", "Ru", "Ru", "Ru", "Ru", "Ru", "Ru", "Ru", "Ru", "Ru", "Ru", "Ru", "Ru", "Ru", "Ru", "Ru", "Ru", "Ru", "Ru", "Ru", "Ru", "Ru", "Ru", "Ru", "Ru", "Ru", "Ru", "Ru", "Ru", "Ru", "Ru", "Ru", "Ru", "Ru", "Ru", "Ru", "Ru", "Ru", "Ru", "Ru", "Ru"], "cell": [[10.8148, 0.0, 0.0], [-5.4074, 9.365892, 0.0], [0.0, 0.0, 12.7848]], "positions": [[0.000944, 0.003896, 0.004883], [0.000944, 1.586704, 2.160499], [0.000944, 0.003896, 4.260239], [0.000944, 1.565004, 6.397283], [0.000944, 0.003896, 8.534327], [0.000944, 1.586704, 10.634067], [-1.374453, 2.370583, 0.004883], [-1.35114, 3.906426, 2.143102], [-1.360779, 2.34593, 4.277588], [-1.3514, 3.91031, 6.397283], [-1.360779, 2.34593, 8.516978], [-1.35114, 3.906426, 10.651464], [-2.698406, 4.689354, 0.004883], [-2.702808, 6.247585, 2.143102], [-2.704119, 4.686055, 4.269376], [-2.699575, 6.245417, 6.397283], [-2.704119, 4.686055, 8.525191], [-2.702808, 6.247585, 10.651464], [-4.044544, 6.995316, 0.004883], [-4.035704, 8.578384, 2.160499], [-4.059057, 7.019485, 4.277588], [-4.054497, 8.589235, 6.397283], [-4.059057, 7.019485, 8.516978], [-4.035704, 8.578384, 10.634067], [2.738254, 0.011682, 0.004883], [2.699198, 1.561734, 2.135106], [2.710066, 0.012166, 4.277588], [2.704718, 1.564921, 6.397283], [2.710066, 0.012166, 8.516978], [2.699198, 1.561734, 10.659461], [1.376341, 2.370583, 0.004883], [1.353028, 3.906426, 2.143102], [1.362667, 2.34593, 4.277588], [1.353288, 3.91031, 6.397283], [1.362667, 2.34593, 8.516978], [1.353028, 3.906426, 10.651464], [0.000944, 4.681809, 0.004883], [0.000944, 6.247824, 2.135602], [0.000944, 4.688485, 4.267786], [0.000944, 6.247824, 6.397283], [0.000944, 4.688485, 8.52678], [0.000944, 6.247824, 10.658964], [-1.355265, 7.030832, 0.004883], [-1.350725, 8.589462, 2.143102], [-1.349483, 7.027494, 4.267786], [-1.347231, 8.587746, 6.397283], [-1.349483, 7.027494, 8.52678], [-1.350725, 8.589462, 10.651464], [5.408344, -0.001126, 0.004883], [5.408344, 1.564378, 2.135186], [5.408344, 0.005471, 4.269376], [5.408344, 1.56603, 6.397283], [5.408344, 0.005471, 8.525191], [5.408344, 1.564378, 10.65938], [4.052227, 2.342906, 0.004883], [4.056061, 3.906601, 2.135186], [4.056468, 2.345354, 4.264868], [4.057492, 3.905775, 6.397283], [4.056468, 2.345354, 8.529698], [4.056061, 3.906601, 10.65938], [2.700294, 4.689354, 0.004883], [2.704696, 6.247585, 2.143102], [2.706008, 4.686055, 4.269376], [2.701463, 6.245417, 6.397283], [2.706008, 4.686055, 8.525191], [2.704696, 6.247585, 10.651464], [1.357153, 7.030832, 0.004883], [1.352613, 8.589462, 2.143102], [1.351371, 7.027494, 4.267786], [1.349119, 8.587746, 6.397283], [1.351371, 7.027494, 8.52678], [1.352613, 8.589462, 10.651464], [8.078434, 0.011682, 0.004883], [8.11749, 1.561734, 2.135106], [8.106622, 0.012166, 4.277588], [8.11197, 1.564921, 6.397283], [8.106622, 0.012166, 8.516978], [8.11749, 1.561734, 10.659461], [6.764461, 2.342906, 0.004883], [6.760627, 3.906601, 2.135186], [6.76022, 2.345354, 4.264868], [6.759197, 3.905775, 6.397283], [6.76022, 2.345354, 8.529698], [6.760627, 3.906601, 10.65938], [5.408344, 4.69177, 0.004883], [5.408344, 6.254113, 2.135106], [5.408344, 4.686872, 4.264868], [5.408344, 6.247739, 6.397283], [5.408344, 4.686872, 8.529698], [5.408344, 6.254113, 10.659461], [4.046432, 6.995316, 0.004883], [4.037592, 8.578384, 2.160499], [4.060945, 7.019485, 4.277588], [4.056386, 8.589235, 6.397283], [4.060945, 7.019485, 8.516978], [4.037592, 8.578384, 10.634067]]}}, {"cell": "close-packed stack, pure, with no fault", "k_mesh": [17, 17, 6], "energy_eV": -141376.86864928063, "stress_GPa": [[-0.0061, -0.0, -0.0], [-0.0, -0.0061, 0.0], [-0.0, 0.0, -0.0593]], "total_site_moment_bohr_magnetons": 0.0, "start_made_by": "the ideal lattice", "start_angstrom": {"symbols": ["Ru", "Ru", "Ru", "Ru", "Ru", "Ru", "Ru", "Ru", "Ru", "Ru", "Ru", "Ru", "Ru", "Ru", "Ru", "Ru", "Ru", "Ru", "Ru", "Ru", "Ru", "Ru", "Ru", "Ru"], "cell": [[5.408, 0.0, 0.0], [2.704, 4.683465, 0.0], [0.0, 0.0, 12.786]], "positions": [[0.0, 0.0, 0.0], [6.76, 3.902888, 2.131], [1.352, 2.341733, 0.0], [5.408, 1.561155, 2.131], [2.704, 0.0, 0.0], [4.056, 3.902888, 2.131], [4.056, 2.341733, 0.0], [2.704, 1.561155, 2.131], [0.0, 0.0, 4.262], [6.76, 3.902888, 6.393], [1.352, 2.341733, 4.262], [5.408, 1.561155, 6.393], [2.704, 0.0, 4.262], [4.056, 3.902888, 6.393], [4.056, 2.341733, 4.262], [2.704, 1.561155, 6.393], [0.0, 0.0, 8.524], [6.76, 3.902888, 10.655], [1.352, 2.341733, 8.524], [5.408, 1.561155, 10.655], [2.704, 0.0, 8.524], [4.056, 3.902888, 10.655], [4.056, 2.341733, 8.524], [2.704, 1.561155, 10.655]]}, "relaxed_by_dft_angstrom": {"symbols": ["Ru", "Ru", "Ru", "Ru", "Ru", "Ru", "Ru", "Ru", "Ru", "Ru", "Ru", "Ru", "Ru", "Ru", "Ru", "Ru", "Ru", "Ru", "Ru", "Ru", "Ru", "Ru", "Ru", "Ru"], "cell": [[5.408, 0.0, 0.0], [2.704, 4.683465, 0.0], [0.0, 0.0, 12.786]], "positions": [[-0.0, 0.0, -0.0], [6.76, 3.902888, 2.131], [1.352, 2.341733, -0.0], [5.408, 1.561155, 2.131], [2.704, 0.0, -0.0], [4.056, 3.902888, 2.131], [4.056, 2.341733, -0.0], [2.704, 1.561155, 2.131], [-0.0, 0.0, 4.262], [6.76, 3.902888, 6.393], [1.352, 2.341733, 4.262], [5.408, 1.561155, 6.393], [2.704, 0.0, 4.262], [4.056, 3.902888, 6.393], [4.056, 2.341733, 4.262], [2.704, 1.561155, 6.393], [-0.0, 0.0, 8.524], [6.76, 3.902888, 10.655], [1.352, 2.341733, 8.524], [5.408, 1.561155, 10.655], [2.704, 0.0, 8.524], [4.056, 3.902888, 10.655], [4.056, 2.341733, 8.524], [2.704, 1.561155, 10.655]]}}, {"cell": "close-packed stack, pure, with a fault", "k_mesh": [17, 17, 6], "energy_eV": -141375.7587891387, "stress_GPa": [[0.8181, -0.0008, 0.0001], [-0.0008, 0.8171, -0.0001], [0.0001, -0.0001, -4.6224]], "total_site_moment_bohr_magnetons": 0.0, "start_made_by": "the ideal lattice", "start_angstrom": {"symbols": ["Ru", "Ru", "Ru", "Ru", "Ru", "Ru", "Ru", "Ru", "Ru", "Ru", "Ru", "Ru", "Ru", "Ru", "Ru", "Ru", "Ru", "Ru", "Ru", "Ru", "Ru", "Ru", "Ru", "Ru"], "cell": [[5.408, 0.0, 0.0], [2.704, 4.683465, 0.0], [-1.352, 0.780578, 12.786]], "positions": [[0.0, 0.0, 0.0], [6.76, 3.902888, 2.131], [1.352, 2.341733, 0.0], [5.408, 1.561155, 2.131], [2.704, 0.0, 0.0], [4.056, 3.902888, 2.131], [4.056, 2.341733, 0.0], [2.704, 1.561155, 2.131], [2.704, 4.683465, 4.262], [1.352, 3.902888, 6.393], [1.352, 2.341733, 4.262], [0.0, 1.561155, 6.393], [5.408, 4.683465, 4.262], [4.056, 3.902888, 6.393], [4.056, 2.341733, 4.262], [2.704, 1.561155, 6.393], [2.704, 4.683465, 8.524], [1.352, 3.902888, 10.655], [1.352, 2.341733, 8.524], [0.0, 1.561155, 10.655], [5.408, 4.683465, 8.524], [4.056, 3.902888, 10.655], [4.056, 2.341733, 8.524], [2.704, 1.561155, 10.655]]}, "relaxed_by_dft_angstrom": {"symbols": ["Ru", "Ru", "Ru", "Ru", "Ru", "Ru", "Ru", "Ru", "Ru", "Ru", "Ru", "Ru", "Ru", "Ru", "Ru", "Ru", "Ru", "Ru", "Ru", "Ru", "Ru", "Ru", "Ru", "Ru"], "cell": [[5.408, 0.0, 0.0], [2.704, 4.683465, 0.0], [-1.352, 0.780578, 12.786]], "positions": [[3.4e-05, -2e-05, 0.042559], [6.760016, 3.902878, 2.158645], [1.352034, 2.341713, 0.042559], [5.408016, 1.561146, 2.158645], [2.704034, -2e-05, 0.042559], [4.056016, 3.902878, 2.158645], [4.056034, 2.341713, 0.042559], [2.704016, 1.561146, 2.158645], [2.704011, 4.683459, 4.260442], [1.351989, 3.902894, 6.394558], [1.352011, 2.341726, 4.260442], [-1.1e-05, 1.561162, 6.394558], [5.408011, 4.683459, 4.260442], [4.055989, 3.902894, 6.394558], [4.056011, 2.341726, 4.260442], [2.703989, 1.561162, 6.394558], [2.703984, 4.683475, 8.496355], [1.351966, 3.902908, 10.612441], [1.351984, 2.341742, 8.496355], [-3.4e-05, 1.561175, 10.612441], [5.407984, 4.683475, 8.496355], [4.055966, 3.902908, 10.612441], [4.055984, 2.341742, 8.496355], [2.703966, 1.561175, 10.612441]]}}, {"cell": "close-packed stack, one Nb, with no fault", "k_mesh": [17, 17, 6], "energy_eV": -140050.56742466713, "stress_GPa": [[0.3938, -0.0, -0.0], [-0.0, 0.3938, -0.0], [-0.0, -0.0, -0.8512]], "total_site_moment_bohr_magnetons": 0.0, "start_made_by": "the ideal lattice", "start_angstrom": {"symbols": ["Nb", "Ru", "Ru", "Ru", "Ru", "Ru", "Ru", "Ru", "Ru", "Ru", "Ru", "Ru", "Ru", "Ru", "Ru", "Ru", "Ru", "Ru", "Ru", "Ru", "Ru", "Ru", "Ru", "Ru"], "cell": [[5.43, 0.0, 0.0], [2.715, 4.702518, 0.0], [0.0, 0.0, 12.837]], "positions": [[0.0, 0.0, 0.0], [6.7875, 3.918765, 2.1395], [1.3575, 2.351259, 0.0], [5.43, 1.567506, 2.1395], [2.715, 0.0, 0.0], [4.0725, 3.918765, 2.1395], [4.0725, 2.351259, 0.0], [2.715, 1.567506, 2.1395], [0.0, 0.0, 4.279], [6.7875, 3.918765, 6.4185], [1.3575, 2.351259, 4.279], [5.43, 1.567506, 6.4185], [2.715, 0.0, 4.279], [4.0725, 3.918765, 6.4185], [4.0725, 2.351259, 4.279], [2.715, 1.567506, 6.4185], [0.0, 0.0, 8.558], [6.7875, 3.918765, 10.6975], [1.3575, 2.351259, 8.558], [5.43, 1.567506, 10.6975], [2.715, 0.0, 8.558], [4.0725, 3.918765, 10.6975], [4.0725, 2.351259, 8.558], [2.715, 1.567506, 10.6975]]}, "relaxed_by_dft_angstrom": {"symbols": ["Nb", "Ru", "Ru", "Ru", "Ru", "Ru", "Ru", "Ru", "Ru", "Ru", "Ru", "Ru", "Ru", "Ru", "Ru", "Ru", "Ru", "Ru", "Ru", "Ru", "Ru", "Ru", "Ru", "Ru"], "cell": [[5.43, 0.0, 0.0], [2.715, 4.702518, 0.0], [0.0, 0.0, 12.837]], "positions": [[-0.0, -0.0, 0.0], [6.770947, 3.909208, 2.184834], [1.369705, 2.344212, -0.0], [5.43, 1.58662, 2.184834], [2.715, 0.014093, 0.0], [4.089053, 3.909208, 2.184834], [4.060295, 2.344212, 0.0], [2.715, 1.567506, 2.130714], [-0.0, -0.0, 4.282742], [6.790455, 3.920471, 6.4185], [1.373603, 2.341962, 4.302478], [5.43, 1.564094, 6.4185], [2.715, 0.018594, 4.302478], [4.069545, 3.920471, 6.4185], [4.056397, 2.341962, 4.302478], [2.715, 1.567506, 6.4185], [-0.0, -0.0, 8.554258], [6.770947, 3.909208, 10.652166], [1.373603, 2.341962, 8.534522], [5.43, 1.58662, 10.652166], [2.715, 0.018594, 8.534522], [4.089053, 3.909208, 10.652166], [4.056397, 2.341962, 8.534522], [2.715, 1.567506, 10.706286]]}}, {"cell": "close-packed stack, one Nb in layer 1 from a fault", "k_mesh": [17, 17, 6], "energy_eV": -140049.72457523926, "stress_GPa": [[0.8949, -0.0177, -0.0276], [-0.0177, 0.8745, 0.0159], [-0.0276, 0.0159, -4.5504]], "total_site_moment_bohr_magnetons": 0.0, "start_made_by": "the ideal lattice", "start_angstrom": {"symbols": ["Nb", "Ru", "Ru", "Ru", "Ru", "Ru", "Ru", "Ru", "Ru", "Ru", "Ru", "Ru", "Ru", "Ru", "Ru", "Ru", "Ru", "Ru", "Ru", "Ru", "Ru", "Ru", "Ru", "Ru"], "cell": [[5.43, 0.0, 0.0], [2.715, 4.702518, 0.0], [-1.3575, 0.783753, 12.837]], "positions": [[0.0, 0.0, 0.0], [6.7875, 3.918765, 2.1395], [1.3575, 2.351259, 0.0], [5.43, 1.567506, 2.1395], [2.715, 0.0, 0.0], [4.0725, 3.918765, 2.1395], [4.0725, 2.351259, 0.0], [2.715, 1.567506, 2.1395], [2.715, 4.702518, 4.279], [1.3575, 3.918765, 6.4185], [1.3575, 2.351259, 4.279], [-0.0, 1.567506, 6.4185], [5.43, 4.702518, 4.279], [4.0725, 3.918765, 6.4185], [4.0725, 2.351259, 4.279], [2.715, 1.567506, 6.4185], [2.715, 4.702518, 8.558], [1.3575, 3.918765, 10.6975], [1.3575, 2.351259, 8.558], [-0.0, 1.567506, 10.6975], [5.43, 4.702518, 8.558], [4.0725, 3.918765, 10.6975], [4.0725, 2.351259, 8.558], [2.715, 1.567506, 10.6975]]}, "relaxed_by_dft_angstrom": {"symbols": ["Nb", "Ru", "Ru", "Ru", "Ru", "Ru", "Ru", "Ru", "Ru", "Ru", "Ru", "Ru", "Ru", "Ru", "Ru", "Ru", "Ru", "Ru", "Ru", "Ru", "Ru", "Ru", "Ru", "Ru"], "cell": [[5.43, 0.0, 0.0], [2.715, 4.702518, 0.0], [-1.3575, 0.783753, 12.837]], "positions": [[0.000647, -0.000374, 0.022667], [6.781008, 3.913694, 2.209201], [1.350009, 2.355584, 0.040742], [5.431146, 1.575664, 2.209201], [2.714997, -0.009192, 0.039724], [4.081063, 3.913821, 2.207395], [4.080459, 2.355858, 0.039724], [2.715249, 1.567362, 2.144442], [2.716377, 4.701723, 4.279481], [1.359962, 3.926141, 6.424271], [1.371009, 2.343459, 4.307713], [-0.005157, 1.561686, 6.424271], [5.428958, 4.717013, 4.301035], [4.070219, 3.920082, 6.430596], [4.059426, 2.344914, 4.301035], [2.720479, 1.564343, 6.412054], [2.718505, 4.700495, 8.513924], [1.354987, 3.870764, 10.614677], [1.358505, 2.350679, 8.496517], [0.040313, 1.593682, 10.614677], [5.425433, 4.702328, 8.523564], [4.074509, 3.917605, 10.679329], [4.070381, 2.35531, 8.523564], [2.671516, 1.592611, 10.610196]]}}, {"cell": "close-packed stack, one Nb in layer 2 from a fault", "k_mesh": [17, 17, 6], "energy_eV": -140049.47976454886, "stress_GPa": [[0.7924, -0.0383, -0.0222], [-0.0383, 0.7482, 0.0128], [-0.0222, 0.0128, -4.5968]], "total_site_moment_bohr_magnetons": 0.0, "start_made_by": "the ideal lattice", "start_angstrom": {"symbols": ["Ru", "Nb", "Ru", "Ru", "Ru", "Ru", "Ru", "Ru", "Ru", "Ru", "Ru", "Ru", "Ru", "Ru", "Ru", "Ru", "Ru", "Ru", "Ru", "Ru", "Ru", "Ru", "Ru", "Ru"], "cell": [[5.43, 0.0, 0.0], [2.715, 4.702518, 0.0], [-1.3575, 0.783753, 12.837]], "positions": [[0.0, 0.0, 0.0], [6.7875, 3.918765, 2.1395], [1.3575, 2.351259, 0.0], [5.43, 1.567506, 2.1395], [2.715, 0.0, 0.0], [4.0725, 3.918765, 2.1395], [4.0725, 2.351259, 0.0], [2.715, 1.567506, 2.1395], [2.715, 4.702518, 4.279], [1.3575, 3.918765, 6.4185], [1.3575, 2.351259, 4.279], [-0.0, 1.567506, 6.4185], [5.43, 4.702518, 4.279], [4.0725, 3.918765, 6.4185], [4.0725, 2.351259, 4.279], [2.715, 1.567506, 6.4185], [2.715, 4.702518, 8.558], [1.3575, 3.918765, 10.6975], [1.3575, 2.351259, 8.558], [-0.0, 1.567506, 10.6975], [5.43, 4.702518, 8.558], [4.0725, 3.918765, 10.6975], [4.0725, 2.351259, 8.558], [2.715, 1.567506, 10.6975]]}, "relaxed_by_dft_angstrom": {"symbols": ["Ru", "Nb", "Ru", "Ru", "Ru", "Ru", "Ru", "Ru", "Ru", "Ru", "Ru", "Ru", "Ru", "Ru", "Ru", "Ru", "Ru", "Ru", "Ru", "Ru", "Ru", "Ru", "Ru", "Ru"], "cell": [[5.43, 0.0, 0.0], [2.715, 4.702518, 0.0], [-1.3575, 0.783753, 12.837]], "positions": [[0.037756, 0.031001, -0.004285], [6.788423, 3.918232, 2.143924], [1.34953, 2.303061, -0.004285], [5.41765, 1.574636, 2.166817], [2.672654, 0.024448, -0.006362], [4.073234, 3.902162, 2.168854], [4.081017, 2.346341, 0.060233], [2.729745, 1.575172, 2.168854], [2.728986, 4.710554, 4.316897], [1.358397, 3.918247, 6.4127], [1.357534, 2.335129, 4.316897], [-0.01396, 1.575566, 6.449842], [5.415085, 4.711129, 4.317894], [4.072604, 3.901862, 6.446093], [4.07323, 2.350838, 4.276787], [2.729691, 1.575867, 6.446093], [2.712291, 4.698756, 8.529756], [1.340375, 3.928652, 10.629334], [1.359404, 2.355486, 8.529756], [0.004152, 1.565109, 10.642387], [5.431292, 4.701772, 8.533596], [4.089685, 3.932817, 10.650611], [4.069801, 2.352817, 8.526995], [2.711423, 1.545597, 10.650611]]}}, {"cell": "close-packed stack, one Nb in layer 3 from a fault", "k_mesh": [17, 17, 6], "energy_eV": -140049.42673309354, "stress_GPa": [[1.2512, 0.0023, -0.0032], [0.0023, 1.2539, 0.0018], [-0.0032, 0.0018, -5.3249]], "total_site_moment_bohr_magnetons": 0.0, "start_made_by": "the ideal lattice", "start_angstrom": {"symbols": ["Ru", "Ru", "Ru", "Ru", "Ru", "Ru", "Ru", "Ru", "Nb", "Ru", "Ru", "Ru", "Ru", "Ru", "Ru", "Ru", "Ru", "Ru", "Ru", "Ru", "Ru", "Ru", "Ru", "Ru"], "cell": [[5.43, 0.0, 0.0], [2.715, 4.702518, 0.0], [-1.3575, 0.783753, 12.837]], "positions": [[0.0, 0.0, 0.0], [6.7875, 3.918765, 2.1395], [1.3575, 2.351259, 0.0], [5.43, 1.567506, 2.1395], [2.715, 0.0, 0.0], [4.0725, 3.918765, 2.1395], [4.0725, 2.351259, 0.0], [2.715, 1.567506, 2.1395], [2.715, 4.702518, 4.279], [1.3575, 3.918765, 6.4185], [1.3575, 2.351259, 4.279], [-0.0, 1.567506, 6.4185], [5.43, 4.702518, 4.279], [4.0725, 3.918765, 6.4185], [4.0725, 2.351259, 4.279], [2.715, 1.567506, 6.4185], [2.715, 4.702518, 8.558], [1.3575, 3.918765, 10.6975], [1.3575, 2.351259, 8.558], [-0.0, 1.567506, 10.6975], [5.43, 4.702518, 8.558], [4.0725, 3.918765, 10.6975], [4.0725, 2.351259, 8.558], [2.715, 1.567506, 10.6975]]}, "relaxed_by_dft_angstrom": {"symbols": ["Ru", "Ru", "Ru", "Ru", "Ru", "Ru", "Ru", "Ru", "Nb", "Ru", "Ru", "Ru", "Ru", "Ru", "Ru", "Ru", "Ru", "Ru", "Ru", "Ru", "Ru", "Ru", "Ru", "Ru"], "cell": [[5.43, 0.0, 0.0], [2.715, 4.702518, 0.0], [-1.3575, 0.783753, 12.837]], "positions": [[0.007444, -0.004298, 0.06122], [6.769514, 3.909345, 2.126653], [1.368881, 2.344688, 0.012887], [5.429165, 1.587792, 2.126653], [2.707461, 0.009197, 0.015982], [4.091285, 3.907919, 2.125209], [4.060766, 2.35319, 0.015982], [2.715593, 1.567164, 2.17456], [2.714968, 4.702536, 4.258461], [1.343242, 3.911284, 6.465761], [1.369021, 2.344607, 4.279175], [-0.00065, 1.583594, 6.465761], [5.429805, 4.715982, 4.279927], [4.086339, 3.910775, 6.461534], [4.060743, 2.344695, 4.279927], [2.715689, 1.567108, 6.419688], [2.71585, 4.702027, 8.532259], [1.348939, 3.910786, 10.654051], [1.369493, 2.344335, 8.552608], [0.002629, 1.57891, 10.654051], [5.429341, 4.716712, 8.549554], [4.081795, 3.913399, 10.66015], [4.059878, 2.344733, 8.549554], [2.712808, 1.568771, 10.648391]]}}], "run_times": ["r²SCAN lattice constants in the DFT code (2 atoms): 54 s on 16 vCPUs (Intel Xeon).", "r²SCAN equation of state in the DFT code (2 atoms): 19 s on 16 vCPUs (AMD EPYC).", "vibrations with the learned potential PET-OMat (96 atoms): 56 s on 16 vCPUs (AMD EPYC).", "search for sites, and vibrations, with the learned potential PET-OMat (96 atoms): 83 s on 16 vCPUs (AMD EPYC).", "r²SCAN relaxation, 4 runs (24 to 96 atoms): 39 to 449 s each on 16 vCPUs (AMD EPYC, Intel Xeon).", "r²SCAN relaxation, 4 runs (24 atoms): 171 to 576 s each on 60 vCPUs (AMD EPYC).", "search for states of lower symmetry with the learned potential PET-OMat (24 atoms): 19 s on 16 vCPUs (Intel Xeon)."]}